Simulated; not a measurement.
{"formula": "La2FeAl4Ge2", "space_group": "I4/mmm", "property": "magnetocrystalline anisotropy and orbital moments", "method": {"name": "r²SCAN with spin–orbit coupling, in the projected form, by second variation, summed by tetrahedra", "program": "dft", "known_error": "On 20 ferromagnetic metals in our tests, given their measured structures and orders, it had the measured easy direction for 16 and the anisotropy constant within a factor of two for 10, but another order can reverse its sign. r²SCAN has no unique form for spins that can tilt. On 60 random magnets with small cells, in the DFT code but with smearing, older PAW data and coarser k-meshes, the spin–orbit part in its multicollinear form, which we trust less, differed from the projected form's by a median of 21%, and had the other sign for 6. In the projected form, second variation came within 10% of self-consistent runs for 56 of the 58 of those that had both."}, "notes": ["In the calculated order, spins are opposed in all of the Fe–Fe pairs at 4.25 Å and in none at 6.02 Å. The real crystal's pattern can be another.", "The anisotropy is for 0 K, and includes the dipolar energy. We haven't tested the orbital moments against measurements.", "The remaining notes are on the crystal's structure and ground state.", "r²SCAN puts the magnetic metals Cr, Fe and Co too low in energy beside many of their compounds, so one that has been made can seem unstable, most of all where that element is among its competing phases.", "r²SCAN can give a metal moments that are too large, or that the real one lacks, and can choose the wrong order."], "values": {"anisotropy_constant_MJ_per_m3": -0.11, "anisotropy_energy_meV_per_magnetic_atom": -0.13, "easy_plane_at_right_angles_to": "c", "direction_is_clear_of_the_k_point_error": true, "orbital_moments_μB": {"spins along c": {"La": -0.007, "Fe": 0.038}, "spins along [110]": {"La": -0.01, "Fe": 0.048}}}, "structure": {"cell": {"a": 4.253, "c": 20.381}, "sites": [["La", "4e", 0, 0, 0.1823], ["Fe", "2a", 0, 0, 0], ["Al", "8g", 0, 0.5, 0.0629], ["Ge", "4e", 0, 0, 0.3461]], "relaxed_in": "r²SCAN", "starting_structure": "a guess, made by putting other elements into a structure that a learned potential had relaxed, and scaling its cell"}, "ground_state": {"method": "r²SCAN", "program": "dft", "energy_above_hull_meV_per_atom": 65, "magnetic_order": "ferrimagnetic"}, "notes_on_the_results": {"notes": ["Spin–orbit coupling is added to the collinear state by second variation. In r²SCAN the spin moments within atomic spheres are La 0.11 and 0.07; Fe 1.48 and −1.44 μB.", "The spins lie in the plane at right angles to c. Along c they cost 0.128 meV per magnetic atom more, so K = −0.111 MJ/m³, to within about 0.004 from the k-points and how they are summed. The order has less symmetry than the crystal, and these directions are for one of its domains.", "In meV per magnetic atom, the energy along [110] less that along c is made of −0.121 from spin–orbit coupling in second variation with smearing, −0.009 from removing the smearing and +0.002 from the dipolar fields between the atoms (without a sample's shape). Half the change in each element's spin–orbit energy is La −0.041, Fe −0.068, Al −0.007, Ge −0.003. That splits what two elements cause together equally between them, and would add up to the first part if second order were exact.", "Orbital moments are means over a site's atoms, projected on orthogonalised (Löwdin) atomic orbitals, in second variation, and positive where parallel to the atom's spin.", "The dipolar part is summed over the spin density of the run without spin–orbit coupling. It leaves out each atom's field on itself, taking an atom to be all the points that lie nearest to it. With touching spheres as the atoms, it would be +0.003 meV per magnetic atom, in place of +0.002.", "In its projected form, r²SCAN sees the spin density only along the direction that is being tested, so a tilt of the spins away from that direction has no exchange field.", "The finest k-mesh has 800 points. The directions' energies are summed on it by tetrahedra, which have no smearing but converge more slowly with the k-mesh. The density, the spin and orbital moments and the elements' shares have a Gaussian smearing of 0.1 eV. The PAW data and the cutoff, of 561 eV, are the defaults of the DFT code."]}, "run_times": {"this_property": ["r²SCAN single point (18 atoms, 100 k-points, spin-polarised): 2.9 min on 4 vCPUs (Intel Xeon).", "NumPy and SciPy, dipolar sum over the spin density: 35 s on 4 vCPUs (Intel Xeon).", "r²SCAN single point with force-theorem magnetic anisotropy, continued from the converged state, 2 runs (18 atoms, 100 k-points, spin-polarised): 4.2 min and 14 min (800-point k-mesh for the non-self-consistent bands) on 4 vCPUs (Intel Xeon).", "Together these used 85 vCPU-minutes."]}}